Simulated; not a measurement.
{"formula": "Rb3CoO3", "space_group": "P6_3/m", "property": "relaxed structure and formation energy", "method": {"name": "r²SCAN+U (U = 2.3 eV on Co)", "program": "dft", "known_error": "On oxides and halides with a U in our tests, it missed measured formation enthalpies by 0.03 eV per atom and volumes by 1% on average. Its competing phases and elements may have used any of our builds. Put on one zero, their energies agreed within 0.13 meV per atom in nine of ten, but about one magnetic run in fifty ended in another state."}, "notes": ["A learned potential took the relaxation's first steps, and DFT finished it. No distortion of lower symmetry was looked for, except any that an order of spins or orbitals brings, so the crystal may be unstable against one.", "The hull is built from a list of measured and predicted phases of these elements, in the same method. Most of those were relaxed by a learned potential and then loosely by DFT, which in a few left the potential's cell as it was.", "The energies of the metals with a U, and of O₂, F₂ and Cl₂, each have a shift that is fitted to measured formation enthalpies.", "The formation energy is relative to bcc Rb, Co's fitted energy and O₂'s fitted energy.", "In our tests on oxides, the gap in r²SCAN with a U missed measured ones by 0.5 eV on average, and was about as often too wide as too narrow.", "r²SCAN+U can choose the wrong magnetic order, or give one to a crystal that really has none."], "caution": "Some of these results are doubtful; see the notes after them.", "values": {"formation_energy_eV_per_atom": -1.413, "energy_above_hull_meV_per_atom": 0, "band_gap_eV": 2.15, "gap_is_direct": true, "least_direct_gap_eV": 2.15, "density_g_per_cm3": 3.75, "volume_Å3_per_atom": 22.97, "magnetic_order": "ferromagnetic", "kind_of_order_is_decided_in_this_method": true, "net_moment_μB_per_formula_unit": 4.0, "dimensions_of_bonding": 3, "is_polar": false, "nearest_neighbours_Å": {"Co–O": 1.77, "Rb–O": 2.82}, "neighbours": {"Rb": "5 O at 2.82 to 2.97 Å", "Co": "3 O at 1.77 Å [CoO₃ trigonal plane]", "O": "1 Co at 1.77 Å and 5 Rb at 2.82 to 2.97 Å"}, "shortest_distances_of_other_pairs_Å": {"Rb–Co": 3.33, "Rb–Rb": 3.8}, "lowest_mixture_of_other_formulas": [{"formula": "Rb8Co3O8", "space_group": "C2/m", "share_of_atoms": 0.679, "formation_energy_eV_per_atom": -1.383, "structure_is_from": "Alexandria"}, {"formula": "Rb4CoO4", "space_group": "P2_1/c", "share_of_atoms": 0.321, "formation_energy_eV_per_atom": -1.402, "structure_is_by_analogy": true}], "energy_above_that_mixture_meV_per_atom": -24}, "structure": {"cell": {"a": 8.023, "c": 5.77}, "sites": [["Rb", "6h", 0.3675, 0.0973, 0.25], ["Co", "2c", "1/3", "2/3", 0.25], ["O", "6h", 0.1277, 0.6944, 0.25]], "relaxed_in": "r²SCAN+U (U = 2.3 eV on Co)", "before_relaxation": {"source": "a calculated one, made by putting other elements into a structure from the Materials Project or the Crystallography Open Database and relaxing it with the learned potential PET-OMat", "space_group": "P6_3/m", "cell": {"a": 8.216, "c": 5.803}, "sites": [["Rb", "6h", 0.3681, 0.0919, 0.25], ["Co", "2c", "1/3", "2/3", 0.25], ["O", "6h", 0.1336, 0.6964, 0.25]]}}, "notes_on_the_results": {"notes": ["Another structure of this formula, one built by analogy with a form of Rb₃FeO₃, in space group C2/m, lies 2 meV per atom above the crystal, which counts as a tie, and its volume is about 14% smaller.", "Occupations of the d shells' natural orbitals, out of 1 for each spin, with U = 2.3 eV on Co: Co, majority 1.00 × 2, 0.99 × 2, 0.96 and minority 0.92, 0.38 × 2, 0.23 × 2.", "The electrons with a U may settle in several states, and this is the lowest that a search found in this cell.", "The band gap is direct, at Γ. Both edges of the gap belong to the majority spin."]}, "run_times": {"relaxation_and_ground_state": ["The learned potential PET-OMat, first guess at the structure, which DFT may not use (14 atoms): 9 s on 4 vCPUs (AMD EPYC).", "r²SCAN+U single point, 9 runs (14 atoms): from 11 s (36 k-points, light settings) to 20 s (4×4×4 k-mesh, spin-polarised, light settings) on 4 vCPUs (Intel Xeon), summing to 2.4 min.", "r²SCAN+U single point, 6 runs (spin-polarised): from 6 s (14 atoms, 200 k-points) to 22 s (28 atoms, 32 k-points, light settings) on 16 vCPUs, summing to 75 s.", "r²SCAN+U search for the lowest filling of the orbitals, 2 runs (14 atoms, 12 k-points, spin-polarised, light settings): 13 to 22 s each on 4 vCPUs (Intel Xeon).", "r²SCAN+U relaxation (14 atoms, 36 k-points, spin-polarised, 5 steps): 12 s on 16 vCPUs (AMD EPYC).", "r²SCAN+U relaxation (14 atoms, 36 k-points, 6 steps): 18 s on 4 vCPUs (Intel Xeon).", "r²SCAN+U single point with band energies, 2 runs (14 atoms, 200 k-points, spin-polarised): 6 s (bands at 3 k-points) and 19 s (bands at 52 k-points) on 16 vCPUs.", "Together these used 44 vCPU-minutes."]}}